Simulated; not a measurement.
{"material": "amorphous HfAl₂O₅", "defect": "Co in place of Al", "method": "These results are calculated by density functional theory, in the hybrid HSE06 unless a key names another functional. The film is modelled by 6 periodic cells, with no surface, which were chosen from 8 for a low energy and a wide gap. First the learned potential PET-MAD-S 1.6 quenched them from the melt at about 70 K/ps, with springs to keep hot anions from pairing. r²SCAN then aged each by keeping whichever of over 100 local disturbances lowered it, and r²SCAN+rVV10 relaxed it to zero stress. Plain r²SCAN then relaxed its atoms once more. Each site is a random Al atom of a cell. The film only relaxes about the defect, and isn't melted or annealed with it, so an impurity that was there during growth may be bonded otherwise. Our plane-wave PAW DFT code relaxed each charge at fixed volume and spin, first in r²SCAN (500 eV) from distorted starts and from the neighbouring charges' structures, and then in HSE06 (450 eV) from the best of those, at the k-point (¼, ¼, ¼), with Γ too for the band edges. Spin–orbit coupling and zero-point motion are left out. Charged cells have Kumagai and Oba's correction, and vertical levels that of Gake et al., both in our own code, with the film's dielectric constants from perturbation theory in r²SCAN, at Γ in one to three of its cells.", "known_error": "In our tests, mostly on vacancies, H and main-group guests in oxides and nitrides, a site's thermodynamic level in HSE06 moved by 0.05 eV in VASP at the same structures (root mean square), by 0.2 in a cell four times as large, and by 0.2 with 60% more starts, which moved a mean of six sites by 0.1. Most hardly moved, and a few by 1 eV or more. Those starts moved HSE06's vertical levels by 0.4 eV, and formation energies in both HSE06 and r²SCAN by 0.2, apart from two sites in Si₃N₄. Where we compared them, HSE06's gaps of such cells lay from about 1.5 eV under measured ones (SiO₂ and AlN) to about 1 over (Nb₂O₅), so whether a level near an edge is in a real film's gap isn't settled.", "check_against_measurements": "In HSE06, eleven vertical levels in amorphous oxides were 0.9 eV from measured absorption, photoemission and detrapping energies (root mean square), which misses our bar of 0.6, though an absorption also has the attraction that these leave out. The error in a change was 1.2 eV, against 2.1 for predicting none. HSE06's thermodynamic levels in two silicate glasses failed against redox potentials in melts: under 80% of pairs were in order, and changes were worse than predicting none. A melt compensates each charge and these cells don't, and the errors follow the defect's charge, by about 1 eV for each unit.", "definitions": "A level is the Fermi level at which two relaxed charges are equal in energy, whatever barrier lies between them. A vertical level keeps the atoms of its first charge, and has no attraction between electron and hole. Each method's edges are its own highest filled and lowest empty levels of the same cell with nothing added. They can be tail states, and they and the film's own traps can lie on the miscoordinated atoms that a fast quench leaves. U is the level at which a charge gains an electron less that at which it loses one. It is given only at sites where every carrier is on or beside the defect, and the spin on the Co changes in both steps with no bond between anions made or broken, so its mean needn't be the difference of the mean levels. A carrier counts as spread if under about half of it lies in a sphere of 15 atoms' volume. So small a cell can't hold a shallow, hydrogen-like state. A state with no unpaired electron is spin-restricted. Each method has its own state of each charge, which is the lowest that it found, except that one with a spread carrier has to be 0.7 eV lower to count, and one with a carrier trapped elsewhere 0.5 eV. Charges that weren't tried can be lower, as the film itself can trap further carriers. A bond is any contact within 0.45 Å of the covalent radii's sum that no third atom bridges at over 80°. Formation energies have the Fermi level at the method's own valence edge, and exchange atoms with fcc Co and fcc Al. They leave out what the glass itself gained, where undoing the defect shows a gain. If the Co held all the change, its formal valence would be the charge plus 3. An atom's spin or share is that in its Voronoi cell.", "charges_tried": ["+1", "0", "−1", "−2"], "site": "5 of 6", "place_angstrom": [3.45, 5.4, 7.94], "bonds_of_the_Al_that_was_there_in_r2scan": "O at 1.71, O at 1.75, O at 1.77, O at 1.78 Å", "the_host_cells_atoms_by_number_of_bonds_in_r2scan": {"Al": {"4": 15, "5": 12, "6": 1}, "Hf": {"5": 1, "6": 10, "7": 3}, "O": {"2": 6, "3": 56, "4": 8}}, "structure_before_relaxing_made_from_the_r2scan_host": {"lattice_angstrom": [[10.618, 0.159, -0.004], [0.159, 11.308, 0.23], [-0.005, 0.229, 10.898]], "positions_angstrom": {"Al1": [0.99, 9.96, 5.15], "Al2": [2.52, 11.26, 3.13], "Al3": [4.6, 9.72, 4.42], "Al4": [9.24, 10.96, 9.61], "Al5": [4.25, 2.27, 3.97], "Al6": [0.37, 10.29, 1.71], "Al7": [7.95, 9.86, 1.03], "Al8": [1.33, 5.86, 6.26], "Al9": [2.02, 4.98, 10.68], "Al10": [8.77, 0.58, 6.3], "Al11": [4.76, 6.37, 10.6], "Al12": [8.96, 1.45, 0.62], "Al13": [5.3, 5.09, 2.77], "Al14": [1.32, 0.73, 10.4], "Al15": [6.18, 1.04, 2.01], "Al16": [0.28, 8.64, 10.12], "Al17": [4.34, 3.21, 1.13], "Al18": [1.11, 1.17, 5.49], "Al19": [1.08, 3.37, 8.15], "Al20": [9.32, 8.65, 3.55], "Al21": [3.36, 9.65, 9.55], "Al22": [10.14, 5.83, 8.77], "Al23": [3.46, 7.29, 4.1], "Al24": [6.49, 0.38, 4.96], "Al25": [2.28, 7.64, 0.85], "Al26": [2.99, 8.5, 6.92], "Al27": [2.62, 1.19, 8.22], "Hf28": [7.99, 7.47, 10.2], "Hf29": [9.93, 8.75, 7.07], "Hf30": [6.82, 5.94, 7.63], "Hf31": [9.13, 1.92, 3.62], "Hf32": [6.51, 9.34, 7.4], "Hf33": [1.32, 2.82, 2.35], "Hf34": [6.52, 7.05, 4.59], "Hf35": [5.72, 0.67, 9.84], "Hf36": [5.57, 2.73, 7.17], "Hf37": [8.48, 2.88, 8.6], "Hf38": [5.12, 9.12, 1.51], "Hf39": [1.18, 5.87, 3.1], "Hf40": [9.1, 4.32, 5.71], "Hf41": [8.8, 5.41, 2.33], "O42": [9.84, 7.03, 2.91], "O43": [-0.4, 8.75, 5.03], "O44": [10.76, 5.18, 5.09], "O45": [4.16, 9.29, 8.01], "O46": [4.97, 4.94, 0.99], "O47": [6.89, 5.74, 3.03], "O48": [3.45, 5.52, 9.72], "O49": [10.42, 11.64, 10.9], "O50": [6.49, 10.65, 1.79], "O51": [8.18, 5.79, 0.59], "O52": [8.33, 10.14, 6.82], "O53": [2.52, 7.51, 2.63], "O54": [5.89, 7.5, 6.52], "O55": [1.64, 2.17, 9.41], "O56": [6.76, 1.24, 6.45], "O57": [10.59, 6.75, 7.27], "O58": [5.05, 4.78, 7.62], "O59": [10.23, 1.65, 1.87], "O60": [4.64, 5.96, 4.13], "O61": [2.31, 4.28, 3.22], "O62": [3.49, 8.68, 5.24], "O63": [6.07, 6.77, 9.51], "O64": [2.81, 6.82, 7.22], "O65": [4.97, 3.37, 2.82], "O66": [10.62, 11.42, 5.97], "O67": [7.7, 8.43, 4.06], "O68": [5.77, 10.23, 5.6], "O69": [8.99, 0.97, 8.14], "O70": [7.84, 5.96, 5.76], "O71": [7.95, 7.96, 8.06], "O72": [8.13, 0.37, 4.42], "O73": [9.1, 2.97, 10.39], "O74": [4.14, 7.57, 0.55], "O75": [10.39, 9.83, 8.73], "O76": [0.83, 8.78, 0.91], "O77": [2.26, -0.05, 4.84], "O78": [2.14, 8.4, 9.92], "O79": [8.38, 5.52, 8.87], "O80": [8.55, 3.84, 3.77], "O81": [9.14, 2.3, 5.74], "O82": [1.06, 10.2, 3.36], "O83": [5.16, 8.28, 3.45], "O84": [6.88, 8.38, 0.8], "O85": [0.81, 4.68, 9.48], "O86": [9.29, 9.92, 2.24], "O87": [1.63, 1.9, 6.98], "O88": [1.64, 6.0, 0.91], "O89": [4.33, 1.43, 8.38], "O90": [7.76, 1.75, 1.97], "O91": [5.18, 1.71, 0.68], "O92": [10.57, 4.48, 2.12], "O93": [4.48, 10.43, 10.74], "O94": [1.75, 0.12, 1.15], "O95": [4.0, 10.35, 2.89], "O96": [7.82, 0.41, 10.65], "O97": [10.08, 7.26, 9.83], "O98": [0.55, 2.11, 4.11], "O99": [2.31, 11.07, 9.36], "O100": [10.04, 3.94, 7.63], "O101": [2.12, 4.47, 7.22], "O102": [8.93, 9.39, 10.57], "O103": [7.35, 3.9, 7.08], "O104": [2.63, 3.32, 0.68], "O105": [5.53, 1.03, 3.66], "O106": [4.38, 2.61, 5.63], "O107": [2.01, 6.57, 4.81], "O108": [2.95, 1.66, 2.95], "O109": [6.58, 10.49, 9.0], "O110": [6.56, 2.34, 9.05], "O111": [1.36, 9.09, 6.71], "Co112": [3.45, 5.4, 7.94]}}, "gap_in_hse06_ev": 5.74, "gap_in_r2scan_ev": 4.64, "levels": [{"charges": "+1/0", "above_valence_edge_in_hse06_ev": 0.53, "below_conduction_edge_in_hse06_ev": 5.21, "above_valence_edge_in_r2scan_ev": 0.37, "notes_on_hse06": ["Here the spin changes on the atoms beside the Co, and hardly on the Co itself."]}, {"charges": "0/−1", "above_valence_edge_in_hse06_ev": 2.6, "below_conduction_edge_in_hse06_ev": 3.14, "above_valence_edge_in_r2scan_ev": 2.11}, {"charges": "−1/−2", "above_valence_edge_in_hse06_ev": 5.59, "below_conduction_edge_in_hse06_ev": 0.15, "above_valence_edge_in_r2scan_ev": 4.55}], "vertical_levels": [{"from_charge": "+1", "to_charge": "0", "above_valence_edge_in_hse06_ev": 1.82, "below_conduction_edge_in_hse06_ev": 3.92}, {"from_charge": "0", "to_charge": "−1", "above_valence_edge_in_hse06_ev": 3.71, "below_conduction_edge_in_hse06_ev": 2.04}, {"from_charge": "−1", "to_charge": "0", "above_valence_edge_in_hse06_ev": 1.47, "below_conduction_edge_in_hse06_ev": 4.27}, {"from_charge": "−2", "to_charge": "−1", "above_valence_edge_in_hse06_ev": 3.99, "below_conduction_edge_in_hse06_ev": 1.75}], "u_by_charge_in_hse06_ev": {"−1": 3.0}, "states_in_hse06": [{"charge": "+1", "unpaired_electrons": 5, "carriers": "on or beside the defect", "lowest_of_the_charges_tried_at_fermi_levels": "below 0.53 eV", "formation_energy_in_r2scan_ev": 5.39, "correction_included_in_hse06_ev": 0.23, "bonds_of_the_added_Co": "O at 1.68, O at 1.77, O at 1.82, O at 1.85 Å", "atoms_with_most_spin": [{"atom": "Co112", "spin": 3.31}, {"atom": "O64", "spin": 0.7, "from_the_added_atom_angstrom": 1.7, "bonds": "Co at 1.68, Al at 1.77 Å"}, {"atom": "O58", "spin": 0.35, "from_the_added_atom_angstrom": 1.8, "bonds": "Co at 1.77, Hf at 2.16, Hf at 2.22 Å"}, {"atom": "O101", "spin": 0.28, "from_the_added_atom_angstrom": 1.8, "bonds": "Co at 1.82, Al at 1.83, Al at 1.84 Å"}], "other_minima": [{"uncorrected_energy_over_this_in_hse06_ev": 0.39, "unpaired_electrons": 3}, {"uncorrected_energy_over_this_in_hse06_ev": 0.58, "unpaired_electrons": 1}], "unpaired_electrons_tried_in_either_method": [1, 3, 5], "starts": {"HSE06": 3, "r²SCAN": 19}, "largest_force_ev_per_angstrom": 0.041, "relaxed_positions_of_atoms_that_moved_over_0.15_angstrom": {"Al8": [1.07, 5.75, 6.11], "Al26": [3.02, 8.65, 6.9], "O44": [10.61, 5.16, 4.95], "O64": [3.14, 6.95, 7.37], "O101": [2.03, 4.57, 7.14]}}, {"charge": "0", "unpaired_electrons": 4, "carriers": "on or beside the defect", "lowest_of_the_charges_tried_at_fermi_levels": "above 0.53 eV and below 2.60 eV", "formation_energy_in_r2scan_ev": 5.76, "bonds_of_the_added_Co": "O at 1.77, O at 1.81, O at 1.88, O at 1.89 Å", "atoms_with_most_spin": [{"atom": "Co112", "spin": 3.17}, {"atom": "O64", "spin": 0.26, "from_the_added_atom_angstrom": 1.8, "bonds": "Al at 1.73, Co at 1.77, Al at 2.00 Å"}, {"atom": "O58", "spin": 0.19, "from_the_added_atom_angstrom": 1.8, "bonds": "Co at 1.81, Hf at 2.11, Hf at 2.14 Å"}, {"atom": "O101", "spin": 0.17, "from_the_added_atom_angstrom": 1.9, "bonds": "Al at 1.78, Al at 1.83, Co at 1.88 Å"}], "other_minima": [{"uncorrected_energy_over_this_in_hse06_ev": 0.53, "unpaired_electrons": 2}], "unpaired_electrons_tried_in_either_method": [0, 2, 4], "starts": {"HSE06": 2, "r²SCAN": 13}, "largest_force_ev_per_angstrom": 0.033, "relaxed_positions_of_atoms_that_moved_over_0.15_angstrom": {"O64": [2.65, 6.86, 7.27]}}, {"charge": "−1", "unpaired_electrons": 3, "carriers": "on or beside the defect", "lowest_of_the_charges_tried_at_fermi_levels": "above 2.60 eV and below 5.59 eV", "formation_energy_in_r2scan_ev": 7.88, "correction_included_in_hse06_ev": 0.09, "bonds_of_the_added_Co": "O at 1.87, O at 1.90, O at 1.94, O at 1.96 Å", "atoms_with_most_spin": [{"atom": "Co112", "spin": 2.69}], "unpaired_electrons_tried_in_either_method": [1, 3], "starts": {"HSE06": 1, "r²SCAN": 11}, "largest_force_ev_per_angstrom": 0.045, "relaxed_positions_of_atoms_that_moved_over_0.15_angstrom": {"O58": [5.21, 4.69, 7.65], "O64": [2.58, 6.86, 7.22], "O101": [1.97, 4.44, 7.02]}}, {"charge": "−2", "unpaired_electrons": 2, "carriers": "on or beside the defect", "lowest_of_the_charges_tried_at_fermi_levels": "above 5.59 eV", "formation_energy_in_r2scan_ev": 12.42, "correction_included_in_hse06_ev": 0.46, "bonds_of_the_added_Co": "O at 1.89, O at 1.92, O at 2.00, O at 2.03 Å", "atoms_with_most_spin": [{"atom": "Co112", "spin": 2.39}, {"atom": "Hf36", "spin": -0.18, "from_the_added_atom_angstrom": 3.1, "bonds": "O at 1.97, O at 2.04, O at 2.15, O at 2.17, O at 2.22, O at 2.22 Å"}], "other_minima": [{"uncorrected_energy_over_this_in_hse06_ev": 0.45, "unpaired_electrons": 4, "carriers": "some trapped elsewhere in the film"}], "unpaired_electrons_tried_in_either_method": [0, 2, 4], "starts": {"HSE06": 2, "r²SCAN": 13}, "largest_force_ev_per_angstrom": 0.041, "relaxed_positions_of_atoms_that_moved_over_0.15_angstrom": {"Hf36": [5.49, 2.82, 7.27], "O44": [10.63, 5.31, 4.93], "O58": [5.24, 4.83, 7.53], "O64": [2.62, 6.76, 7.23], "O89": [4.4, 1.22, 8.37], "O101": [1.83, 4.4, 6.87], "Co112": [3.38, 5.01, 7.83]}}]}